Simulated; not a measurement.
{"formula": "GeSe2", "space_group": "I-42d", "property": "a dopant's or impurity's charge states, levels and formation energy", "of": {"defect": "La on Ge's site"}, "series": ["Guests on Ge's site in GeSe2 (I-42d)", "La on Ge's site in different crystals"], "results": {"r²SCAN+rVV10": {"method": {"name": "r²SCAN+rVV10 supercell at one k-point, searched from several starting structures in PBEsol, corrected for its size, and set against HSE06's band edges, with the energies of the states that are stable or nearly so from a larger supercell of 96 atoms", "program": "VASP 6.6.1 for the supercells and the alignment of the band edges, and our DFT code for the host's permittivities, gap in HSE06 and competing phases, with our own scripts for the search, the relaxations and the size correction", "known_error": "As it's run here, 23 levels of single acceptors were 0.20 eV from measured ones on average, or 48% of their mean depth, and mostly too deep. It gave no value for 1 more, which may be the harder ones. The tests of the method as it's run here weren't blind: the calculation, and our rules for which values count, were refined after results on those cases had been seen, though nothing was fitted to them. With earlier builds and no larger supercell, a blind test missed our pass mark on 15 acceptors, whose depths were 0.20 eV from measured ones on average (75% of the mean depth), and mostly too large. Localised holes have come out as much as 0.8 eV too deep, which for Zn in Ga₂O₃ was 108% of the measured depth. Formation energies were checked only for 8 interstitial 3d metals in Si, and were 0.43 eV (16%) from measured ones on average, and mostly too low.", "formation_energies": "They are VASP's, all shifted by under 0.01 eV, which is our DFT code's difference from it on single points at a charge of −1, each with its own elements. That is because VASP's PAW files here are lighter."}, "values": {"host_band_gap_in_HSE06_eV": 2.38, "stable_charges": [1, 0, -1], "transition_levels": [{"charges": "+1/0", "rests_on": "the carrier's orbital in the distorted cell without it, which avoids self-interaction", "above_valence_band_eV": 0.79, "below_conduction_band_eV": 1.59}, {"charges": "0/-1", "rests_on": "the carrier's orbital in the distorted cell without it, which avoids self-interaction", "above_valence_band_eV": 0.88, "below_conduction_band_eV": 1.49, "kind": "hole localised at the defect"}], "formation_energy_with_fermi_level_at_valence_band_top_eV": {"+1": 1.96, "0": 2.74, "-1": 3.62}, "formation_energy_with_fermi_level_in_mid_gap_eV": 2.44, "growth_for_these_energies": {"favours_the_defect": "most", "chemical_potentials_from_elements_at_0_K_eV": {"La": -5.53, "Ge": -0.32}, "in_equilibrium_with": ["solid LaSe₂ from the Materials Project"]}, "unpaired_electrons": {"+1": 0, "0": 1, "-1": 0}, "capture_of_a_carrier": {"charge_before": 0, "captures": "electron", "zero_phonon_line_eV": 1.49, "relaxation_energy_eV": 0.62, "mean_phonon_energy_meV": 16, "huang_rhys_factor": 39.9, "classical_barrier_to_nonradiative_capture_eV": 0.31, "emission_peak_if_radiative_eV": 0.87, "emission_width_at_300_K_eV": 0.43}}, "bader_charges": {"method": "Bader's partition of r²SCAN+rVV10's density in our DFT code, on VASP's structures and spins, in units of e. They are usually much smaller than formal charges.", "by_the_cell's_charge": {"+1": {"guest": 1.83, "atom_that_it_replaces": 1.01, "nearest_neighbours": [{"element": "Se", "count": 5, "mean_charge": -0.61, "in_the_perfect_crystal": -0.5}]}, "−1": {"guest": 1.78, "atom_that_it_replaces": 1.01, "nearest_neighbours": [{"element": "Ge", "count": 1, "mean_charge": 0.95, "in_the_perfect_crystal": 1.01}, {"element": "Se", "count": 5, "mean_charge": -0.72, "in_the_perfect_crystal": -0.5}]}}}, "second_code": {"method": "Our DFT code repeated the stable states in r²SCAN+rVV10 as single points on VASP's structures and spins, with its own PAW files and its own energies of the elements. It then searched each for a lower electronic state, with the spin free and the atoms held. The structures, the band edges, any change in a larger supercell and any hydrogen-like estimate are taken from the first calculation, so those aren't checked. For a localised carrier only the closed shell at its structure was repeated, since its energy is taken from that.", "levels_above_valence_band": {"(+1/0)": {"VASP_eV": 0.79, "dft_eV": 0.8, "difference_as_percent_of_the_gap": 0.7}, "(0/−1)": {"VASP_eV": 0.88, "dft_eV": 0.87, "difference_as_percent_of_the_gap": -0.3}}, "formation_energy_from_the_elements_in_mid_gap": {"VASP_eV": -2.77, "dft_eV": -2.77, "difference_as_percent": 0.1}, "search_by_charge": {"+1": "It found no state more than 0.05 eV lower.", "−1": "It found no state more than 0.05 eV lower."}}}, "HSE06": {"method": {"name": "HSE06 supercell at one k-point, with the atoms relaxed from where r²SCAN+rVV10 left them after a search in PBEsol, and corrected for its size, with r²SCAN+rVV10's changes of energy in a larger supercell of 96 atoms", "program": "Our DFT code, after the semilocal runs in VASP 6.6.1, with our own scripts for the search, the relaxations and the size correction", "known_error": "As it's run here, 22 levels of single acceptors were 0.12 eV from measured ones on average, or 29% of their mean depth. It gave no value for 2 more, which may be the harder ones. The tests of the method as it's run here weren't blind: the calculation, and our rules for which values count, were refined after results on those cases had been seen, though nothing was fitted to them. It usually binds a localised hole less deeply than the study in r²SCAN does."}, "values": {"host_band_gap_eV": 2.45, "stable_charges": [1, -1], "transition_levels": [{"charges": "+1/-1", "above_valence_band_eV": 0.97, "below_conduction_band_eV": 1.47}]}}, "DD-RSH-CAM": {"method": {"name": "DD-RSH-CAM supercell at one k-point, with the atoms relaxed from where r²SCAN+rVV10 left them after a search in PBEsol, and corrected for its size, with r²SCAN+rVV10's changes of energy in a larger supercell of 96 atoms", "program": "Our DFT code, after the semilocal runs in VASP 6.6.1, with our own scripts for the search, the relaxations and the size correction", "known_error": "As it's run here, 20 levels of single acceptors were 0.53 eV from measured ones on average, or 122% of their mean depth, and mostly too deep. We count that as a miss. It gave no value for 4 more, which may be the harder ones. The tests of the method as it's run here weren't blind: the calculation, and our rules for which values count, were refined after results on those cases had been seen, though nothing was fitted to them. Localised holes have come out over 1 eV too deep, which for Li in MgO is over 150% of the measured depth."}, "values": {"host_band_gap_eV": 2.85, "stable_charges": [1, -1], "transition_levels": [{"charges": "+1/-1", "above_valence_band_eV": 1.18, "below_conduction_band_eV": 1.67}]}}}, "agreement": "The functionals r²SCAN+rVV10, HSE06 and DD-RSH-CAM agree that this defect can turn positive (a donor level) or negative (an acceptor level), but not on its charges: in r²SCAN+rVV10 it is stable at a charge of +1, 0 and −1; in HSE06 and DD-RSH-CAM at +1 and −1. A level counts here however deep it is, and needn't dope the crystal. The one level that can be compared is (+1/−1): HSE06 and DD-RSH-CAM put it 40% and 41% of the way up their gaps, and differ by 1% of the gap. These results aren't independent: the hybrids start from r²SCAN+rVV10's structures and spins, or from each other's, and try no other charge, and r²SCAN+rVV10 takes HSE06's band edges.", "formation_energy_from_the_elements_in_mid_gap": {"about": "The guest comes from its element at 0 K, and any atom that it replaces returns to its own, so no compound limits their chemical potentials. The Fermi level is in the middle of HSE06's gap, and each method has its own lowest charge there. The elements have r²SCAN's structures and magnetic orders in each method, but for weak moments and moves worth under 0.05 eV, and any change that r²SCAN found in a larger supercell is added in each. Unless it's noted otherwise, the r²SCAN and rev-vdW-DF2 values are VASP's, shifted by our DFT code's difference from it on single points in r²SCAN. The HSE06 value comes from the same code and supercells as its levels, with no dispersion forces. The rev-vdW-DF2 value comes from single points in VASP on r²SCAN's structures and spins, at each charge within 0.5 eV of the lowest in r²SCAN. HSE06's and rev-vdW-DF2's formation energies haven't been checked against measurements. HSE06's value rests on elemental La, and a hybrid is poorly suited to a metal with partly filled d bands.", "r²SCAN+rVV10": {"program": "VASP, shifted towards our DFT code", "charge": -1, "energy_eV": -2.77}, "HSE06": {"program": "our DFT code", "charge": -1, "energy_eV": -2.52, "by_charge_with_fermi_level_at_valence_band_top_eV": {"+1": -3.25, "−1": -1.3}}, "rev-vdW-DF2": {"program": "VASP, shifted towards our DFT code", "charge": -1, "energy_eV": -2.37}, "agreement": {"on_the_sign": "they agree", "spread_eV": 0.4, "spread_as_percent_of_the_mean_size": 16}}, "explaining_quantities": {"about": "These are for the first supercell, and the charges that came out stable, except those whose energy is only an estimate. Each functional relaxes from the last one's structure, and stops once it's predicted to gain under 8 meV more (16 in r²SCAN, after its first step), so distances may be a few hundredths of an Å off its own minimum, or still the last one's. One k-point can split bonds that should be equal, by as much as 6% for a soft centre in a narrow gap, and so a splitting of that size doesn't show a real distortion. A guest's move off its site may be false too. Orbitals are Kohn–Sham ones at the supercell's one k-point, which misses the band edges, and count from that functional's own valence-band top with no correction for the cell's charge, so they aren't transition levels. The nearest atoms needn't all be bonded.", "host_band_edges_on_r²SCAN+rVV10's_structure_with_the_mean_potentials_aligned": {"r²SCAN+rVV10": {"valence_band_top_eV": 0.0, "conduction_band_bottom_eV": 1.8}, "HSE06": {"valence_band_top_eV": -0.28, "conduction_band_bottom_eV": 2.09}}, "host_static_permittivity_in_r²SCAN_principal_values": [9.4, 9.4, 10.5], "r²SCAN+rVV10": {"moments_and_shares": "within VASP's atomic spheres", "nearest_atoms_of_the_replaced_atom_Å": {"Se": [2.37, 2.37, 2.37, 2.37]}, "by_charge": {"+1": {"nearest_atoms_Å": {"Se": [2.78, 3.01, 3.04, 3.05, 3.12, 3.39, 3.46]}, "guest_off_its_site_Å": 2.46, "largest_move_of_a_host_atom_Å": 0.93, "the_cell's_moment_μB": 0, "highest_filled_orbital": {"eV": 0.03, "percent_on_the_guest": 2}, "lowest_empty_orbital": {"eV": 1.72, "percent_on_the_guest": 7}}, "0": {"nearest_atoms_Å": {"Se": [2.82, 2.86, 2.86, 3.14, 3.25, 3.31], "Ge": [3.38]}, "guest_off_its_site_Å": 1.65, "largest_move_of_a_host_atom_Å": 0.78, "percent_of_the_trapped_carrier_on_the_guest": 3}, "-1": {"nearest_atoms_Å": {"Se": [2.82, 2.84, 2.86, 3.05, 3.27], "Ge": [3.4]}, "guest_off_its_site_Å": 1.18, "largest_move_of_a_host_atom_Å": 0.72, "the_cell's_moment_μB": 0, "highest_filled_orbital": {"eV": 0.22, "percent_on_the_guest": 2}, "lowest_empty_orbital": {"eV": 2.08, "percent_on_the_guest": 3}}}}, "HSE06": {"moments_and_shares": "Hirshfeld's and Voronoi's, in our DFT code", "nearest_atoms_of_the_replaced_atom_Å": {"Se": [2.36, 2.36, 2.36, 2.36]}, "by_charge": {"+1": {"nearest_atoms_Å": {"Se": [2.78, 2.99, 3.02, 3.03, 3.11, 3.41, 3.43]}, "guest_off_its_site_Å": 2.45, "largest_move_of_a_host_atom_Å": 0.94, "the_cell's_moment_μB": 0, "highest_filled_orbital": {"eV": 0.03, "percent_on_the_guest": 2}, "lowest_empty_orbital": {"eV": 2.42, "percent_on_the_guest": 7}}, "-1": {"nearest_atoms_Å": {"Se": [2.83, 2.84, 2.85, 2.99, 3.28], "Ge": [3.41]}, "guest_off_its_site_Å": 1.13, "largest_move_of_a_host_atom_Å": 0.74, "the_cell's_moment_μB": 0, "highest_filled_orbital": {"eV": 0.2, "percent_on_the_guest": 2}, "lowest_empty_orbital": {"eV": 2.72, "percent_on_the_guest": 2}}}}, "DD-RSH-CAM": {"moments_and_shares": "Hirshfeld's and Voronoi's, in our DFT code", "nearest_atoms_of_the_replaced_atom_Å": {"Se": [2.36, 2.36, 2.36, 2.36]}, "by_charge": {"+1": {"nearest_atoms_Å": {"Se": [2.78, 3.0, 3.02, 3.02, 3.11, 3.4, 3.43]}, "guest_off_its_site_Å": 2.46, "largest_move_of_a_host_atom_Å": 0.94, "the_cell's_moment_μB": 0, "highest_filled_orbital": {"eV": 0.05, "percent_on_the_guest": 2}, "lowest_empty_orbital": {"eV": 2.81, "percent_on_the_guest": 8}}, "-1": {"nearest_atoms_Å": {"Se": [2.83, 2.85, 2.85, 3.0, 3.28], "Ge": [3.41]}, "guest_off_its_site_Å": 1.14, "largest_move_of_a_host_atom_Å": 0.74, "the_cell's_moment_μB": 0, "highest_filled_orbital": {"eV": 0.23, "percent_on_the_guest": 1}, "lowest_empty_orbital": {"eV": 3.15, "percent_on_the_guest": 2}}}}}, "structure": {"host": {"relaxed_in": "r²SCAN+rVV10", "relaxed_by": "our DFT code", "cell": {"a": 5.793, "c": 9.642}, "sites": [["Ge", "4a", 0, 0, 0], ["Se", "8d", 0.2477, 0.25, 0.125]], "starting_structure": "a calculated one from the Materials Project"}, "defect_in_r²SCAN+rVV10": {"supercell_vectors_Å": [[-11.586, 0.0, 0.0], [0.0, -11.586, 0.0], [-5.793, -5.793, 9.642]], "the_16_nearest_atoms_from_the_guest_by_charge_Å": {"+1": [["Se", -0.74, 2.62, -0.54], ["Se", 2.63, -1.41, -0.38], ["Se", -0.56, -1.35, 2.66], ["Se", -2.92, -0.86, 0.13], ["Se", -1.24, -0.72, -2.77], ["Se", 2.2, 1.7, 1.93], ["Se", 2.02, 1.53, -2.36], ["Ge", -2.03, -2.65, 1.21], ["Se", -0.47, -3.9, -0.09], ["Ge", 0.6, 0.37, -3.95], ["Se", -2.85, 1.06, -2.68], ["Ge", 3.9, 0.23, -1.58], ["Ge", -2.17, 3.52, 1.01], ["Se", -3.53, 1.89, 2.08], ["Ge", 0.78, 3.16, 3.23], ["Ge", 1.18, -2.63, 3.65]], "0": [["Se", 0.47, 2.78, 0.16], ["Se", -2.62, -1.04, 0.48], ["Se", -0.02, -0.98, -2.69], ["Se", 0.07, -1.12, 2.93], ["Se", -2.12, 1.58, -1.9], ["Se", 3.18, -0.9, 0.27], ["Ge", -1.42, -2.58, 1.66], ["Se", 0.22, -3.69, 0.32], ["Ge", 1.62, 0.46, -3.48], ["Se", 2.94, 1.88, -2.08], ["Se", -2.59, 2.16, 2.46], ["Ge", -1.14, 3.77, 1.45], ["Se", 3.17, 2.18, 2.68], ["Ge", 4.59, 0.59, -0.96], ["Se", 0.2, 2.08, -4.48], ["Ge", -3.85, 0.56, -3.11]], "-1": [["Se", 0.82, -1.42, -2.3], ["Se", 0.96, 2.63, 0.45], ["Se", -2.5, -1.18, 0.73], ["Se", -1.96, 1.75, -1.56], ["Se", 0.43, -1.1, 3.05], ["Ge", -1.13, -2.58, 1.9], ["Se", 3.58, -0.95, 0.59], ["Se", 0.52, -3.71, 0.57], ["Ge", 2.12, 0.24, -3.19], ["Se", -2.08, 2.06, 2.7], ["Ge", -0.63, 3.68, 1.72], ["Se", 3.41, 1.76, -1.86], ["Ge", -3.48, 0.6, -2.84], ["Se", 0.61, 1.85, -4.12], ["Se", -2.2, -0.9, -4.19], ["Se", -2.28, -3.76, -1.99]]}}}, "notes": {"on all the methods": ["Charges from +1 to −1 were calculated, in a supercell of 48 atoms whose images lie 11.6 Å apart. There, at one mean-value k-point, away from Γ, VASP relaxed 56 defect structures with PBEsol, and then, with r²SCAN+rVV10, the best at each charge that the defect held. A relaxation stops, often at its first step in the second functional, once it is predicted to gain under 4 meV more in the first or 8 meV in the second (16 after its first step), and that gain is counted. One that runs out of steps may have up to 50 meV left. The size correction (after Kumagai and Oba) uses a static permittivity of 9.4 to 10.5 by axis. Of the structures in PBEsol, 36 began from random distortions, at charges of +1, 0 and −1, and one of these came to no usable end. Where PBEsol left other forms near the best there, the lowest few were relaxed in r²SCAN+rVV10 too. Last, five in PBEsol began from the best structure of a nearby charge, which led to a lower state at a charge of +1. That stage, with its finds carried to nearby charges, lowered the first supercell's own state by 0.33 eV at +1. Since the first supercell's size can decide between close structures, three more of them, at a charge of −1, were relaxed in r²SCAN+rVV10 in a larger one too. No clearly lower state came of that.", "At a charge of +1 it has moved so far that it is really an interstitial beside a vacancy.", "This La has no valence electron left to give once the defect's charge is −1, so at +1 the further holes are on the host's atoms.", "Only the nearest neighbours are listed, so longer bonds may be left out.", "Every value leaves out spin–orbit coupling, which in r²SCAN+rVV10 narrows the host's gap by 0.06 eV (4%).", "The host was relaxed with its symmetry kept. On a coarser k-mesh that both codes took, VASP's gap with the supercell's PAW files differs from our DFT code's in HSE06 by +0.000 eV (+0.0%), and in DD-RSH-CAM by −0.019 eV (−0.7%).", "DD-RSH-CAM's share of exact exchange comes from the electronic permittivity in r²SCAN, and wasn't made self-consistent. Fitted to the screening in the random-phase approximation on r²SCAN's bands, its inverse range is 1.19 Å⁻¹.", "The search can still miss a lower structure. In 91 settled defects of a random sample, twelve further random starting structures at each charge that they held lowered the least energy at some Fermi level by over 0.1 eV in 11, in r²SCAN's first supercell. The median of those falls was 0.4 eV (17% of the gap), and the largest 1.9 eV. Counting unstable charges too, 27 of 424 states fell by over 0.1 eV. This record's values include no such further random structures.", "At a charge of +1, the search's last stage replaced its earlier state, for a gain of under 0.5 eV. That earlier state could still be the lower in a larger supercell or a hybrid.", "To scale any error here, 0.1 eV is 4.2% of this crystal's gap in HSE06. The tests and other runs of ours that the methods' notes cite mostly used earlier builds of the programs."], "on r²SCAN+rVV10": ["Aligned by the mean electrostatic potential, HSE06's valence-band top lies 0.28 eV below r²SCAN+rVV10's, and its conduction-band bottom 0.29 eV above r²SCAN+rVV10's, whose gap is 1.80 eV with the supercell's settings. Unless it is said below, a deep level stays put while those edges move, so its depth changes by that edge's shift.", "With r²SCAN+rVV10, VASP also relaxed the states that are stable or nearly so in a larger supercell, of 96 atoms whose images lie 15.1 Å apart, and corrected them likewise. That changed their energies by +0.09 eV at +1, −0.11 eV at 0, −0.11 eV at 0 with the hole trapped and −0.03 eV at −1. The results include those changes, while the structures and the relaxation that follows a capture are the first cell's. Any other charge takes the change of the nearest one that was repeated without a trapped carrier. Counting from the valence-band top, the first cell alone gave (+1/−1) at 0.90 eV. A still larger cell might move (+1/0) by up to as much again, either way.", "At the level (0/−1) the hole is localised on a pair of Se that were 4.28 Å apart. Its energy is taken from the orbital that it empties, in the distorted cell with that orbital filled, since r²SCAN would spread it out, and moves with the valence-band top from r²SCAN to HSE06.", "At a charge of −1, it has 5 Se at 2.82 to 3.27 Å and 1 Ge at 3.40 Å, where Ge had 4 Se at 2.37 Å, and lies 1.2 Å off the site, and 2 Se atoms have moved 0.7 Å away from the defect's site. At a charge of +1, it has 5 Se at 2.78 to 3.12 Å, where Ge had 4 Se at 2.37 Å (of which 1 Se is now 4.05 Å away), and lies 2.5 Å off the site, and 3 Se atoms have moved 0.8 to 0.9 Å off their sites, and two Se have formed a bond of 2.41 Å. At a charge of 0 the defect has the localised hole. It is shared by two Se, which close from 4.28 to 3.40 Å and hold 43% and 31% of its orbital.", "At a charge of 0 the defect can capture an electron from the conduction-band bottom, which frees 1.49 eV. The atoms then move, by 10.6 amu^½ Å in mass-weighted distance, and give 0.62 eV to phonons, so the emission peaks at 0.87 eV. Of that relaxation, 0.08 eV is the correction for the cell's size, mostly for the ions' polarisation beyond it. The motion and its forces are only those within the cell. By the forces that set off that motion, the phonons' mean energy is 16 meV, and so the Huang–Rhys factor is 40. That makes the band 0.23 eV wide at half its height in the cold, and 0.43 eV at 300 K. The two states' parabolas cross 0.31 eV up, which is the classical barrier to capture without light. Any error in HSE06's gap passes into these energies. Stiff modes rule the phonons' mean energy, so the Huang–Rhys factor is a lower bound. In our tests of an earlier version of this method in GaN, emission peaks were 0.15 to 0.9 eV too low, or 4 to 26% of its gap.", "At a charge of 0 and −1 at least one starting structure didn't settle, or moved atoms too far out for this cell, and is left out. Where La has a partly filled d or f shell, its levels are less sure, since r²SCAN misplaces such a shell.", "The supercell's shape and volume were held, and the strain around this La reaches its images, so the formation energies may be too high or too low.", "The charge 0 is stable by only 0.05 eV, which is within this method's error, so it may not be stable at all.", "The chemical potentials rest on energies at 0 K in r²SCAN+rVV10, by our DFT code, of the elements, the host and any competing phases, each relaxed within its symmetry and searched for lower magnetic states in small cells. Those phases were picked from lists of known and predicted crystals by earlier calculations and learned potentials' estimates, so one may have been missed. Unmeasured cells that seem to be only the host with a little of the guest weren't counted.", "The formation energy depends only on the difference between the two chemical potentials, and other pairs may give the same."], "on HSE06": ["Our DFT code then relaxed the perfect cell and four of the defect's structures in HSE06, on the same lattice but without dispersion forces. The perfect cell's atoms moved by up to 0.02 Å, which gained 0.05 eV, and the defect's structures were given the same moves beforehand. The valence-band top and the gap of 2.44 eV are HSE06's by our DFT code for the crystal's own cell, whose atoms were relaxed likewise, but on a k-mesh and with its symmetry kept. That widened the gap by 0.07 eV.", "At each structure's end our DFT code searched for a lower electronic state, with the net spin free. The atoms were held in that search, so it can miss a state that is lower only once they have moved. For the states that count it found none more than 0.03 eV lower.", "With r²SCAN+rVV10, VASP also relaxed the states that are stable or nearly so in a larger supercell, of 96 atoms whose images lie 15.1 Å apart, and corrected them likewise. That changed their energies by +0.09 eV at +1, −0.11 eV at 0 and −0.03 eV at −1. HSE06 wasn't run in that cell, and its energies at those charges are given the same changes. A still larger cell might move a level by up to as much again, either way. Any other charge takes the change of the nearest one that was repeated without a trapped carrier. Where its own hole is spread and not trapped, that state takes the change of the one without it.", "As the Fermi level rises through the gap, the defect's charge goes from +1 to −1. (+1/−1) lies 0.97 eV above the valence-band top and 1.47 eV below the conduction-band bottom. It takes more than one electron at once (negative U), and there the charge 0 lies 0.16 eV higher.", "Counting from the valence-band top, the study from r²SCAN+rVV10's energies, in HSE06's gap of 2.38 eV on r²SCAN's structure, has (+1/0) at 0.79 eV; (0/−1) at 0.88 eV. That study's energy at a charge of 0 isn't plain r²SCAN's, whose self-interaction tends to spread a carrier. The trapped hole's energy is taken from its orbital, as calculated in the same structure without that carrier.", "At a charge of −1, it has 5 Se at 2.83 to 3.28 Å and 1 Ge at 3.41 Å, where Ge had 4 Se at 2.36 Å, and lies 1.1 Å off the site, and 2 Se atoms have moved 0.7 Å away from the defect's site. At a charge of +1, it has 5 Se at 2.78 to 3.11 Å, where Ge had 4 Se at 2.36 Å (of which 1 Se is now 4.01 Å away), and lies 2.4 Å off the site, and 3 Se atoms have moved 0.8 to 0.9 Å off their sites, and two Se have formed a bond of 2.37 Å.", "The defect's own relaxation in HSE06 gained 0.03 eV at +1, 0.03 eV at 0 and 0.02 eV at −1. With self-interaction taken out, the study in r²SCAN traps a hole 0.88 eV from the valence-band top, at a charge of 0. Methods can differ by half an eV or more on such a carrier, even on one structure.", "The following capture's numbers are only for information, and aren't settled, since one of its two states isn't counted as stable. At a charge of 0 the defect can capture an electron from the conduction-band bottom, which frees 1.63 eV. The atoms then move, by 11.8 amu^½ Å in mass-weighted distance, and give 0.83 eV to phonons, so the emission peaks at 0.80 eV. Of that relaxation, 0.08 eV is the correction for the cell's size, mostly for the ions' polarisation beyond it. The motion and its forces are only those within the cell. By the forces that set off that motion, the phonons' mean energy is 16 meV, and so the Huang–Rhys factor is 51. That makes the band 0.27 eV wide at half its height in the cold, and 0.50 eV at 300 K. The two states' parabolas cross 0.20 eV up, which is the classical barrier to capture without light. Any error in HSE06's gap passes into these energies. This capture is at the level (0/−1), 0.81 eV above the valence-band top and 1.63 eV below the conduction-band bottom. That isn't among the levels above, since the state at a charge of 0 misses being stable by 0.16 eV where it comes nearest. In that state, with one unpaired electron and 82% of the atoms' spin on two Se, it has 6 Se at 2.82 to 3.31 Å and 1 Ge at 3.38 Å, where Ge had 4 Se at 2.36 Å, and lies 1.7 Å off the site, and 3 Se atoms have moved 0.6 to 0.8 Å off their sites.", "At a charge of 0 and −1 at least one starting structure didn't settle, or moved atoms too far out for this cell, and is left out. Where La has a partly filled d or f shell, its levels are less sure, since its starting structures and spins come from semilocal functionals, and a hybrid too can misplace such a shell.", "HSE06 often makes so wide a gap too narrow, by a few tenths of an eV or, in the widest, by over 2 eV, so levels may lie further from one edge or both than is given, and one just inside the true gap may be missed."], "on DD-RSH-CAM": ["Our DFT code then relaxed the perfect cell and four of the defect's structures in DD-RSH-CAM, on the same lattice but without dispersion forces. The perfect cell's atoms moved by up to 0.02 Å, which gained 0.07 eV, and the defect's structures were given the same moves beforehand. The valence-band top and the gap of 2.85 eV are DD-RSH-CAM's by our DFT code for the crystal's own cell, whose atoms were relaxed likewise, but on a k-mesh and with its symmetry kept. That widened the gap by 0.09 eV. DD-RSH-CAM's share of exact exchange falls from 100% at short range to 14% at long range, which is the inverse of the crystal's electronic permittivity, and is half way between at 0.4 Å.", "At each structure's end our DFT code searched for a lower electronic state, with the net spin free. The atoms were held in that search, so it can miss a state that is lower only once they have moved. For the states that count it found none more than 0.03 eV lower.", "With r²SCAN+rVV10, VASP also relaxed the states that are stable or nearly so in a larger supercell, of 96 atoms whose images lie 15.1 Å apart, and corrected them likewise. That changed their energies by +0.09 eV at +1, −0.11 eV at 0 and −0.03 eV at −1. DD-RSH-CAM wasn't run in that cell, and its energies at those charges are given the same changes. A still larger cell might move a level by up to as much again, either way. Any other charge takes the change of the nearest one that was repeated without a trapped carrier. Where its own hole is spread and not trapped, that state takes the change of the one without it.", "As the Fermi level rises through the gap, the defect's charge goes from +1 to −1. (+1/−1) lies 1.18 eV above the valence-band top and 1.67 eV below the conduction-band bottom. It takes more than one electron at once (negative U), and there the charge 0 lies 0.17 eV higher.", "Counting from the valence-band top, the study from r²SCAN+rVV10's energies, in HSE06's gap of 2.4 eV, has (+1/0) at 0.79 eV; (0/−1) at 0.88 eV. That puts (+1/0) 1.59 eV and (0/−1) 1.49 eV below HSE06's conduction-band bottom. That study's energy at a charge of 0 isn't plain r²SCAN's, whose self-interaction tends to spread a carrier. The trapped hole's energy is taken from its orbital, as calculated in the same structure without that carrier.", "At a charge of −1, it has 5 Se at 2.83 to 3.28 Å and 1 Ge at 3.41 Å, where Ge had 4 Se at 2.36 Å, and lies 1.1 Å off the site, and 2 Se atoms have moved 0.7 Å away from the defect's site. At a charge of +1, it has 5 Se at 2.78 to 3.11 Å, where Ge had 4 Se at 2.36 Å (of which 1 Se is now 4.01 Å away), and lies 2.5 Å off the site, and 3 Se atoms have moved 0.8 to 0.9 Å off their sites, and two Se have formed a bond of 2.36 Å.", "The defect's own relaxation in DD-RSH-CAM gained 0.03 eV at +1, 0.02 eV at 0 and 0.02 eV at −1. With self-interaction taken out, the study in r²SCAN traps a hole 0.88 eV from the valence-band top, at a charge of 0. Methods can differ by half an eV or more on such a carrier, even on one structure.", "The following capture's numbers are only for information, and aren't settled, since one of its two states isn't counted as stable. At a charge of 0 the defect can capture an electron from the conduction-band bottom, which frees 1.84 eV. The atoms then move, by 11.7 amu^½ Å in mass-weighted distance, and give 0.87 eV to phonons, so the emission peaks at 0.97 eV. Of that relaxation, 0.09 eV is the correction for the cell's size, mostly for the ions' polarisation beyond it. The motion and its forces are only those within the cell. By the forces that set off that motion, the phonons' mean energy is 17 meV, and so the Huang–Rhys factor is 52. That makes the band 0.29 eV wide at half its height in the cold, and 0.51 eV at 300 K. The two states' parabolas cross 0.27 eV up, which is the classical barrier to capture without light. Any error in DD-RSH-CAM's gap passes into these energies. This capture is at the level (0/−1), 1.01 eV above the valence-band top and 1.84 eV below the conduction-band bottom. That isn't among the levels above, since the state at a charge of 0 misses being stable by 0.17 eV where it comes nearest. In that state, with one unpaired electron and 83% of the atoms' spin on two Se, it has 6 Se at 2.82 to 3.30 Å and 1 Ge at 3.37 Å, where Ge had 4 Se at 2.36 Å, and lies 1.7 Å off the site, and 3 Se atoms have moved 0.6 to 0.8 Å off their sites.", "At a charge of 0 and −1 at least one starting structure didn't settle, or moved atoms too far out for this cell, and is left out. Where La has a partly filled d or f shell, its levels are less sure, since its starting structures and spins come from semilocal functionals, and a hybrid too can misplace such a shell."]}, "run_times": ["HSE06 single point, with a search for lower states, in our DFT code, 2 runs (48 atoms): 85 to 146 s each on 8 vCPUs (AMD EPYC).", "HSE06 relaxation, with a search for lower states, in our DFT code, 5 runs (48 atoms): 101 to 1,354 s each on 8 vCPUs (AMD EPYC, Intel Xeon).", "HSE06 band edges of the host in our DFT code (6 atoms): 10 s on 16 vCPUs (AMD EPYC).", "HSE06 relaxation of the host's own cell in our DFT code (6 atoms): 11 s on 8 vCPUs (AMD EPYC).", "HSE06 band edges of the host in our DFT code (6 atoms): 81 s on 8 vCPUs (Intel Xeon).", "DD-RSH-CAM single point, with a search for lower states, in our DFT code, 2 runs (48 atoms): 196 to 317 s each on 8 vCPUs (AMD EPYC, Intel Xeon).", "DD-RSH-CAM relaxation, with a search for lower states, in our DFT code, 5 runs (48 atoms): 168 to 1,301 s each on 8 vCPUs (AMD EPYC, Intel Xeon).", "DD-RSH-CAM band edges of the host in our DFT code (6 atoms): 13 s on 16 vCPUs (AMD EPYC).", "DD-RSH-CAM relaxation of the host's own cell in our DFT code (6 atoms): 17 s on 8 vCPUs (AMD EPYC).", "DD-RSH-CAM band edges of the host in our DFT code (6 atoms): 32 s on 8 vCPUs (Intel Xeon).", "HSE06 single point of a reference in our DFT code, 2 runs (2 to 4 atoms): 16 to 62 s each on 8 vCPUs (AMD EPYC).", "r²SCAN+rVV10 single point, with a search for lower states, in our DFT code, 4 runs (48 atoms): 41 to 51 s each on 8 vCPUs (AMD EPYC).", "r²SCAN+rVV10 single point of a reference in our DFT code, 2 runs (2 to 4 atoms): 3 to 6 s each on 8 vCPUs (AMD EPYC)."]}